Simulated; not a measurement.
{"formula": "KSnS4", "space_group": "P2_1/c", "property": "band gap under pressure", "method": {"name": "r²SCAN+rVV10, from cells of slightly less and more volume with the shape and atoms relaxed, at 0 K", "program": "dft", "known_error": "In our tests of r²SCAN on nine mostly stiff crystals without moments, the gap's dE/d ln V was on average 1.0 eV from the measured one and its dE/dP 7 meV per GPa, though a soft crystal's error per GPa can be many times that."}, "notes": ["The slopes leave out spin–orbit coupling, which can change them.", "The remaining notes are on the crystal's structure and ground state.", "The gap in r²SCAN+rVV10 is typically 20 to 30% too narrow, by our tests."], "caution": "Some of these results are doubtful; see the notes after them.", "structure": {"cell": {"a": 9.532, "b": 10.031, "c": 14.329, "beta": 110.94}, "sites": [["K", "4e", 0.1269, 0.2274, 0.094], ["K", "4e", 0.3529, 0.6365, 0.203], ["Sn", "4e", 0.3088, 0.5001, 0.9045], ["Sn", "4e", 0.4861, 0.6729, 0.5162], ["S", "4e", 0.0024, 0.6434, 0.6935], ["S", "4e", 0.0388, 0.6563, 0.2307], ["S", "4e", 0.0427, 0.0573, 0.4028], ["S", "4e", 0.2108, 0.5671, 0.7171], ["S", "4e", 0.2415, 0.7249, 0.9649], ["S", "4e", 0.3456, 0.2287, 0.332], ["S", "4e", 0.4175, 0.0405, 0.0873], ["S", "4e", 0.4344, 0.1013, 0.5784]], "relaxed_in": "r²SCAN+rVV10", "starting_structure": "a calculated one from the Materials Project"}, "values": {"gap_slope_with_pressure_meV_per_GPa": -16.8, "gap_slope_with_log_volume_eV": 0.36, "least_direct_gap_slope_with_log_volume_eV": 0.11, "hydrostatic_bulk_modulus_GPa": 21.2}, "ground_state": {"method": "r²SCAN+rVV10", "program": "dft", "energy_above_hull_meV_per_atom": 0, "band_gap_eV": 1.69, "band_gap_with_spin_orbit_eV": 1.69, "magnetic_order": "none"}, "notes_on_the_results": {"notes": ["With 2% less and more volume (steps of 0.02 in ln V), and the shape and atoms relaxed, the pressure changes by +0.45 and −0.40 GPa, which is a bulk modulus of 21.2 GPa. Each 1% of volume changes a by 0.29%, b by 0.09% and c by 0.63%, and the angles too.", "The r²SCAN+rVV10 gap changes by −8 meV when squeezed and by +6 meV when stretched, so dE/d ln V is 0.36 eV and dE/dP is −16.8 meV per GPa.", "The least direct gap changes by −2 meV when squeezed and by +2 meV when stretched, so its dE/d ln V is 0.11 eV and its dE/dP is −5.3 meV per GPa.", "A slope of under 1 eV in the volume is within the method's error, so even its sign is unsure."]}, "run_times": {"this_property": ["r²SCAN+rVV10 relaxation in a fixed cell, 7 runs (48 atoms, 36 k-points): from 37 s (3 steps) to 1.9 min (7 steps) on 16 vCPUs, summing to 8.1 min.", "r²SCAN+rVV10 single point with band energies, 3 runs (48 atoms, 12 k-points, bands at 35 k-points): 25 to 47 s each on 16 vCPUs, summing to 1.9 min.", "Together these used 2.6 vCPU-hours."]}}